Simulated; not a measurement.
{"formula": "Zr2Ni6Zn", "space_group": "P-3m1", "property": "plasma frequency and Fermi velocity", "method": {"name": "r²SCAN", "program": "The DFT code and BoltzTraP2 26.3.1", "known_error": "In our tests on 28 metals, its plasma frequencies missed the measured ones by 13% in the median and were mostly too high, most of all in the magnets Fe and FeSn, at 1.7 and 2.6 times the measured."}, "notes": ["BoltzTraP2 interpolated the bands from 1286 irreducible k-points. The sums over the Fermi surface are at 300 K, without spin–orbit coupling. The plasma frequency is Drude's, unscreened. All electrons are taken to have one mean free path λ, which isn't calculated. Correlations that make electrons heavier are left out."], "structure": {"cell": {"a": 5.044, "c": 5.406}, "sites": [["Zr", "2d", "1/3", "2/3", 0.1631], ["Ni", "6i", 0.1757, 0.8243, 0.6698], ["Zn", "1a", 0, 0, 0]], "relaxed_in": "r²SCAN", "starting_structure": "a calculated one from the Alexandria database"}, "values": {"plasma_frequency_eV": 3.59, "rms_fermi_velocity_1e5_m_per_s": 3.42, "resistivity_times_mean_free_path_1e-16_ohm_m2": 13.9, "lowest_plasma_frequency_eV": 2.94, "highest_plasma_frequency_eV": 4.62, "resistivity_times_mean_free_path_along_best_axis_1e-16_ohm_m2": 8.98, "resistivity_times_mean_free_path_along_worst_axis_1e-16_ohm_m2": 19.2}, "ground_state": {"method": "r²SCAN", "program": "dft", "energy_above_hull_meV_per_atom": 92, "magnetic_order": "none"}, "notes_on_the_results": {"notes": ["The plasma frequency is 2.94 eV in the ab plane and 4.62 along c, with a root mean square of 3.59. On their own k-mesh, these sums have 0.56 states per eV and atom at the Fermi level.", "The resistivity times λ is 19.2 × 10⁻¹⁶ Ω m² in the ab plane and 8.98 along c, with a harmonic mean of 13.9."]}, "run_times": {"this_property": ["r²SCAN single point with band energies (9 atoms, 486 k-points, bands at 88 k-points): 21 s on 4 vCPUs (Intel Xeon).", "r²SCAN single point with band energies, 7 runs (9 atoms, 486 k-points): from 12 s (bands at 181 k-points) to 24 s (bands at 320 k-points) on 16 vCPUs (Intel Xeon), summing to 1.9 min.", "BoltzTraP2, band interpolation and Boltzmann transport, 4 runs (9 atoms, 7 bands): from 3 s (88 irreducible k-points) to 12 s (1,286 irreducible k-points) on 4 vCPUs (AMD EPYC), summing to 23 s.", "Together these used 34 vCPU-minutes."]}}